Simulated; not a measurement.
{"formula": "AuIn2Te", "space_group": "R-3m", "property": "Bader charges", "method": {"name": "r²SCAN+rVV10, with Bader's analysis of the density", "program": "our DFT code", "known_error": "In our tests on over 100 crystals, our DFT code's and VASP's mean charges of an element differed by 0.01 e in the median, and by about 0.3 e at most, in perchlorates, where our DFT code's match a calculation with all the electrons."}, "notes": ["A Bader charge is not an oxidation state: in a salt it's usually smaller, and in an alloy it also counts how the atoms share the space.", "Our own script averages the atoms' charges, and gives any maximum of the density on a bond between two like atoms of a non-metal or metalloid to those atoms.", "Electrons between the atoms, as in an electride, count as an atom's unless the density has a maximum there.", "The values leave out spin–orbit coupling."], "values": {"mean_charges_e": {"Au": -0.81, "In": 0.73, "Te": -0.65}, "mean_basin_volumes_Å3": {"Au": 27.2, "In": 20.6, "Te": 34.7}}, "structure": {"cell": {"a": 4.16, "c": 20.606}, "sites": [["Au", "3a", 0, 0, 0], ["In", "6c", 0, 0, 0.2608], ["Te", "3b", 0, 0, 0.5]], "relaxed_in": "r²SCAN+rVV10", "starting_structure": "a calculated one from the Alexandria database"}, "ground_state": {"method": "r²SCAN+rVV10", "program": "our DFT code", "energy_above_hull_meV_per_atom": 76, "magnetic_order": "none"}, "notes_on_the_results": {"notes": ["The remaining notes are on the crystal's structure and ground state.", "The crystal's relaxation began in space group C2/m with 4 atoms in the primitive cell, and ended within 0.03 Å of the higher symmetry of space group R-3m."]}, "run_times": {"this_property": ["Our DFT code, r²SCAN+rVV10 single point with Bader charges (4 atoms, 2,048 k-points): 14 s on 16 vCPUs (AMD EPYC)."]}}